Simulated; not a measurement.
{"series": "Responses to fields and strains: Al0.67Sc0.33N with 4 X on cation sites and 4 O on anion sites, in a cell of 48 formula units, stress-free", "what_changes": "the element X", "about": "These values are gathered from the members' own records, and the series may have further members that aren't given here. A pair of members is compared in the methods that have both. The methods disagree on it if two put it in opposite orders, each by more than any stated margin, and it's otherwise too close to tell if one is within that margin. Signs are counted likewise. A percentage is null where the mean size is within the margin. Agreement between methods doesn't show that they're right.", "quantities": [{"quantity": "the wurtzite phase's static permittivity along c", "methods_and_checks": ["DFT, for one domain at 0 K, from structures that the learned potential PET-MAD proposed. Each functional has its own relaxations. Against measurements, the static permittivity of stress-free cells in r²SCAN+rVV10 had errors of −35 to +15% (9 values) in AlN and its alloys."], "members": [{"member": "Mg", "r²SCAN+rVV10": 14.2, "r²SCAN": 14.18, "PBEsol": 15.42, "LDA": 15.24, "HSE06": 14.15}, {"member": "Ca", "r²SCAN+rVV10": 12.98, "r²SCAN": 13.01, "PBEsol": 14.03, "LDA": 13.81, "HSE06": 12.86}, {"member": "Zn", "r²SCAN+rVV10": 16.09, "r²SCAN": 16.22, "PBEsol": 17.4, "LDA": 16.97, "HSE06": 16.13}, {"member": "Be", "r²SCAN+rVV10": 14.39, "r²SCAN": 14.2, "PBEsol": 16.01, "LDA": 18.65, "HSE06": 14.05}], "agreement": {"margin": 0.05, "all methods": {"on_each_member's_sign": {"agree": 4, "disagree": 0}, "on_each_pair's_order": {"agree": 4, "disagree": 2}}, "r²SCAN against r²SCAN+rVV10": {"on_each_member's_sign": {"agree": 4, "disagree": 0}, "on_each_pair's_order": {"agree": 5, "disagree": 0, "too_close_to_tell": 1}, "mean_difference": -0.0125, "mean_absolute_difference_as_percent_of_the_mean_size": 0.6, "mean_absolute_difference_in_changes_between_members_as_percent_of_their_mean_size": 10.6}, "PBEsol against r²SCAN+rVV10": {"on_each_member's_sign": {"agree": 4, "disagree": 0}, "on_each_pair's_order": {"agree": 6, "disagree": 0}, "mean_difference": 1.3, "mean_absolute_difference_as_percent_of_the_mean_size": 9.0, "mean_absolute_difference_in_changes_between_members_as_percent_of_their_mean_size": 18.9}, "LDA against r²SCAN+rVV10": {"on_each_member's_sign": {"agree": 4, "disagree": 0}, "on_each_pair's_order": {"agree": 5, "disagree": 1}, "mean_difference": 1.75, "mean_absolute_difference_as_percent_of_the_mean_size": 12.2, "mean_absolute_difference_in_changes_between_members_as_percent_of_their_mean_size": 109.8}, "HSE06 against r²SCAN+rVV10": {"on_each_member's_sign": {"agree": 4, "disagree": 0}, "on_each_pair's_order": {"agree": 5, "disagree": 1}, "mean_difference": -0.118, "mean_absolute_difference_as_percent_of_the_mean_size": 1.0, "mean_absolute_difference_in_changes_between_members_as_percent_of_their_mean_size": 12.7}}}, {"quantity": "the wurtzite phase's e33, in C/m²", "methods_and_checks": ["DFT, for one domain at 0 K, from structures that the learned potential PET-MAD proposed. Each functional has its own relaxations. Against measurements, the constants e of stress-free cells in r²SCAN+rVV10 had errors of −13 to +24% (14 values) in AlN and its alloys."], "members": [{"member": "Mg", "r²SCAN+rVV10": 2.92, "r²SCAN": 2.82, "PBEsol": 3.11, "LDA": 3.27, "HSE06": 2.93}, {"member": "Ca", "r²SCAN+rVV10": 2.39, "r²SCAN": 2.31, "PBEsol": 2.55, "LDA": 2.7, "HSE06": 2.39}, {"member": "Zn", "r²SCAN+rVV10": 2.96, "r²SCAN": 2.88, "PBEsol": 3.13, "LDA": 3.27, "HSE06": 2.98}, {"member": "Be", "r²SCAN+rVV10": 2.55, "r²SCAN": 2.42, "PBEsol": 2.76, "LDA": 3.91, "HSE06": 2.51}], "agreement": {"margin": 0.015, "all methods": {"on_each_member's_sign": {"agree": 4, "disagree": 0}, "on_each_pair's_order": {"agree": 3, "disagree": 2, "too_close_to_tell": 1}}, "r²SCAN against r²SCAN+rVV10": {"on_each_member's_sign": {"agree": 4, "disagree": 0}, "on_each_pair's_order": {"agree": 6, "disagree": 0}, "mean_difference": -0.0975, "mean_absolute_difference_as_percent_of_the_mean_size": 3.6, "mean_absolute_difference_in_changes_between_members_as_percent_of_their_mean_size": 8.2}, "PBEsol against r²SCAN+rVV10": {"on_each_member's_sign": {"agree": 4, "disagree": 0}, "on_each_pair's_order": {"agree": 6, "disagree": 0}, "mean_difference": 0.182, "mean_absolute_difference_as_percent_of_the_mean_size": 6.7, "mean_absolute_difference_in_changes_between_members_as_percent_of_their_mean_size": 8.2}, "LDA against r²SCAN+rVV10": {"on_each_member's_sign": {"agree": 4, "disagree": 0}, "on_each_pair's_order": {"agree": 3, "disagree": 2, "too_close_to_tell": 1}, "mean_difference": 0.583, "mean_absolute_difference_as_percent_of_the_mean_size": 21.5, "mean_absolute_difference_in_changes_between_members_as_percent_of_their_mean_size": 153.4}, "HSE06 against r²SCAN+rVV10": {"on_each_member's_sign": {"agree": 4, "disagree": 0}, "on_each_pair's_order": {"agree": 6, "disagree": 0}, "mean_difference": -0.0025, "mean_absolute_difference_as_percent_of_the_mean_size": 0.6, "mean_absolute_difference_in_changes_between_members_as_percent_of_their_mean_size": 9.1}}}, {"quantity": "the wurtzite phase's d33 with its plane clamped, in pm/V", "methods_and_checks": ["DFT, for one domain at 0 K, from structures that the learned potential PET-MAD proposed. Each functional has its own relaxations. Against measurements, the constants d of stress-free cells in r²SCAN+rVV10 had errors of −22 to +28% (9 values) in AlN and its alloys."], "members": [{"member": "Mg", "r²SCAN+rVV10": 16.28, "r²SCAN": 15.54, "PBEsol": 19.81, "LDA": 20.48, "HSE06": 16.54}, {"member": "Ca", "r²SCAN+rVV10": 12.11, "r²SCAN": 11.58, "PBEsol": 14.51, "LDA": 15.06, "HSE06": 12.17}, {"member": "Zn", "r²SCAN+rVV10": 16.0, "r²SCAN": 15.53, "PBEsol": 19.06, "LDA": 19.11, "HSE06": 16.49}, {"member": "Be", "note": "Its own record lists a doubt. The wurtzite phase's softest strain has a modulus of 71 GPa in r²SCAN+rVV10, 73 GPa in r²SCAN, 64 GPa in PBEsol, 39 GPa in LDA and 74 GPa in HSE06, so the constants d that involve it are uncertain.", "r²SCAN+rVV10": 13.19, "r²SCAN": 12.17, "PBEsol": 16.86, "LDA": 32.48, "HSE06": 12.83}], "agreement": {"margin": 0.05, "all methods": {"on_each_member's_sign": {"agree": 4, "disagree": 0}, "on_each_pair's_order": {"agree": 3, "disagree": 2, "too_close_to_tell": 1}}, "r²SCAN against r²SCAN+rVV10": {"on_each_member's_sign": {"agree": 4, "disagree": 0}, "on_each_pair's_order": {"agree": 5, "disagree": 0, "too_close_to_tell": 1}, "mean_difference": -0.69, "mean_absolute_difference_as_percent_of_the_mean_size": 4.8, "mean_absolute_difference_in_changes_between_members_as_percent_of_their_mean_size": 12.1}, "PBEsol against r²SCAN+rVV10": {"on_each_member's_sign": {"agree": 4, "disagree": 0}, "on_each_pair's_order": {"agree": 6, "disagree": 0}, "mean_difference": 3.16, "mean_absolute_difference_as_percent_of_the_mean_size": 22.0, "mean_absolute_difference_in_changes_between_members_as_percent_of_their_mean_size": 27.9}, "LDA against r²SCAN+rVV10": {"on_each_member's_sign": {"agree": 4, "disagree": 0}, "on_each_pair's_order": {"agree": 4, "disagree": 2}, "mean_difference": 7.39, "mean_absolute_difference_as_percent_of_the_mean_size": 51.3, "mean_absolute_difference_in_changes_between_members_as_percent_of_their_mean_size": 327.1}, "HSE06 against r²SCAN+rVV10": {"on_each_member's_sign": {"agree": 4, "disagree": 0}, "on_each_pair's_order": {"agree": 5, "disagree": 0, "too_close_to_tell": 1}, "mean_difference": 0.112, "mean_absolute_difference_as_percent_of_the_mean_size": 2.0, "mean_absolute_difference_in_changes_between_members_as_percent_of_their_mean_size": 18.0}}}, {"quantity": "the wurtzite phase's thickness coupling kt², in %", "methods_and_checks": ["DFT, for one domain at 0 K, from structures that the learned potential PET-MAD proposed. Each functional has its own relaxations. Against measurements, the coupling of stress-free cells in r²SCAN+rVV10 had errors of −4 to +94% (7 values) in AlN and its alloys."], "members": [{"member": "Mg", "r²SCAN+rVV10": 27.4, "r²SCAN": 25.9, "PBEsol": 31.1, "LDA": 33.2, "HSE06": 27.9}, {"member": "Ca", "r²SCAN+rVV10": 20.1, "r²SCAN": 18.9, "PBEsol": 23.0, "LDA": 24.9, "HSE06": 20.4}, {"member": "Zn", "r²SCAN+rVV10": 24.9, "r²SCAN": 23.8, "PBEsol": 27.9, "LDA": 29.3, "HSE06": 25.6}, {"member": "Be", "r²SCAN+rVV10": 20.9, "r²SCAN": 19.0, "PBEsol": 24.7, "LDA": 43.4, "HSE06": 20.5}], "agreement": {"margin": 0.15, "all methods": {"on_each_member's_sign": {"agree": 4, "disagree": 0}, "on_each_pair's_order": {"agree": 3, "disagree": 2, "too_close_to_tell": 1}}, "r²SCAN against r²SCAN+rVV10": {"on_each_member's_sign": {"agree": 4, "disagree": 0}, "on_each_pair's_order": {"agree": 5, "disagree": 0, "too_close_to_tell": 1}, "mean_difference": -1.42, "mean_absolute_difference_as_percent_of_the_mean_size": 6.1, "mean_absolute_difference_in_changes_between_members_as_percent_of_their_mean_size": 10.4}, "PBEsol against r²SCAN+rVV10": {"on_each_member's_sign": {"agree": 4, "disagree": 0}, "on_each_pair's_order": {"agree": 6, "disagree": 0}, "mean_difference": 3.35, "mean_absolute_difference_as_percent_of_the_mean_size": 14.4, "mean_absolute_difference_in_changes_between_members_as_percent_of_their_mean_size": 13.1}, "LDA against r²SCAN+rVV10": {"on_each_member's_sign": {"agree": 4, "disagree": 0}, "on_each_pair's_order": {"agree": 4, "disagree": 2}, "mean_difference": 9.38, "mean_absolute_difference_as_percent_of_the_mean_size": 40.2, "mean_absolute_difference_in_changes_between_members_as_percent_of_their_mean_size": 213.5}, "HSE06 against r²SCAN+rVV10": {"on_each_member's_sign": {"agree": 4, "disagree": 0}, "on_each_pair's_order": {"agree": 5, "disagree": 0, "too_close_to_tell": 1}, "mean_difference": 0.275, "mean_absolute_difference_as_percent_of_the_mean_size": 2.0, "mean_absolute_difference_in_changes_between_members_as_percent_of_their_mean_size": 13.5}}}, {"quantity": "the wurtzite phase's C33, in GPa", "methods_and_checks": ["DFT, for one domain at 0 K, from structures that the learned potential PET-MAD proposed. Each functional has its own relaxations. Against measurements, the stiffness of stress-free cells in r²SCAN+rVV10 had errors of −16 to +14% (19 values) in AlN and its alloys."], "members": [{"member": "Mg", "r²SCAN+rVV10": 179.0, "r²SCAN": 182.0, "PBEsol": 157.0, "LDA": 160.0, "HSE06": 177.0}, {"member": "Ca", "r²SCAN+rVV10": 198.0, "r²SCAN": 200.0, "PBEsol": 176.0, "LDA": 179.0, "HSE06": 197.0}, {"member": "Zn", "r²SCAN+rVV10": 185.0, "r²SCAN": 186.0, "PBEsol": 164.0, "LDA": 171.0, "HSE06": 181.0}, {"member": "Be", "r²SCAN+rVV10": 193.0, "r²SCAN": 199.0, "PBEsol": 164.0, "LDA": 120.0, "HSE06": 195.0}], "agreement": {"margin": 1.5, "all methods": {"on_each_member's_sign": {"agree": 4, "disagree": 0}, "on_each_pair's_order": {"agree": 3, "disagree": 2, "too_close_to_tell": 1}}, "r²SCAN against r²SCAN+rVV10": {"on_each_member's_sign": {"agree": 4, "disagree": 0}, "on_each_pair's_order": {"agree": 5, "disagree": 0, "too_close_to_tell": 1}, "mean_difference": 3.0, "mean_absolute_difference_as_percent_of_the_mean_size": 1.6, "mean_absolute_difference_in_changes_between_members_as_percent_of_their_mean_size": 24.6}, "PBEsol against r²SCAN+rVV10": {"on_each_member's_sign": {"agree": 4, "disagree": 0}, "on_each_pair's_order": {"agree": 5, "disagree": 0, "too_close_to_tell": 1}, "mean_difference": -23.5, "mean_absolute_difference_as_percent_of_the_mean_size": 12.5, "mean_absolute_difference_in_changes_between_members_as_percent_of_their_mean_size": 36.9}, "LDA against r²SCAN+rVV10": {"on_each_member's_sign": {"agree": 4, "disagree": 0}, "on_each_pair's_order": {"agree": 4, "disagree": 2}, "mean_difference": -31.2, "mean_absolute_difference_as_percent_of_the_mean_size": 16.6, "mean_absolute_difference_in_changes_between_members_as_percent_of_their_mean_size": 272.3}, "HSE06 against r²SCAN+rVV10": {"on_each_member's_sign": {"agree": 4, "disagree": 0}, "on_each_pair's_order": {"agree": 6, "disagree": 0}, "mean_difference": -1.25, "mean_absolute_difference_as_percent_of_the_mean_size": 1.2, "mean_absolute_difference_in_changes_between_members_as_percent_of_their_mean_size": 29.2}}}]}